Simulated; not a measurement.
{"formula": "TiCuAu2", "space_group": "Pmmm", "property": "plasma frequency and Fermi velocity", "method": {"name": "r²SCAN", "program": "The DFT code and BoltzTraP2 26.3.1", "known_error": "In our tests on 28 metals, its plasma frequencies missed the measured ones by 13% in the median and were mostly too high, most of all in the magnets Fe and FeSn, at 1.7 and 2.6 times the measured."}, "notes": ["BoltzTraP2 interpolated the bands from 978 irreducible k-points. The sums over the Fermi surface are at 300 K, without spin–orbit coupling. The plasma frequency is Drude's, unscreened. All electrons are taken to have one mean free path λ, which isn't calculated. Correlations that make electrons heavier are left out.", "These are the figures of the magnetic order that is given, and can change much with that order.", "The remaining notes are on the crystal's structure and ground state.", "r²SCAN can give a metal moments that are too large, or that the real one lacks, and can choose the wrong order."], "structure": {"cell": {"a": 3.049, "b": 6.108, "c": 6.742}, "sites": [["Ti", "2m", 0, 0.2309, 0], ["Cu", "2n", 0, 0.2685, 0.5], ["Au", "2s", 0.5, 0, 0.279], ["Au", "2t", 0.5, 0.5, 0.2498]], "relaxed_in": "r²SCAN", "starting_structure": "a calculated one from the Alexandria database"}, "values": {"plasma_frequency_eV": 4.39, "rms_fermi_velocity_1e5_m_per_s": 5.26, "resistivity_times_mean_free_path_1e-16_ohm_m2": 13.9, "lowest_plasma_frequency_eV": 3.44, "highest_plasma_frequency_eV": 5.28, "resistivity_times_mean_free_path_along_best_axis_1e-16_ohm_m2": 9.52, "resistivity_times_mean_free_path_along_worst_axis_1e-16_ohm_m2": 22.0}, "ground_state": {"method": "r²SCAN", "program": "dft", "energy_above_hull_meV_per_atom": 81, "magnetic_order": "antiferromagnetic"}, "notes_on_the_results": {"notes": ["The plasma frequency is 5.28 eV along a, 4.25 along b and 3.44 along c, with a root mean square of 4.39. On their own k-mesh, these sums have 0.42 states per eV and atom at the Fermi level.", "The resistivity times λ is 9.52 × 10⁻¹⁶ Ω m² along a, 15.1 along b and 22.0 along c, with a harmonic mean of 13.9.", "The remaining notes are on the crystal's structure and ground state.", "The crystal's relaxation began in space group P4/mmm with 4 atoms in the primitive cell, and didn't keep that symmetry.", "Against the structure on which the magnetic orders were first compared, the lowest one's relaxation shifts atoms by up to 0.12 Å."]}, "run_times": {"this_property": ["r²SCAN single point with band energies, 9 runs (16 atoms, 864 k-points, spin-polarised): from 2.3 min (bands at 60 k-points) to 3.6 min (bands at 320 k-points) on 16 vCPUs (Intel Xeon), summing to 27 min.", "BoltzTraP2, band interpolation and Boltzmann transport, 4 runs (16 atoms, 18 bands): from 5 s (60 irreducible k-points) to 11 s (978 irreducible k-points) on 4 vCPUs (Intel Xeon), summing to 34 s.", "Together these used 7.1 vCPU-hours."]}}